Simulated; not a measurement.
{"formula": "Ti0.5Hf0.5Si2", "space_group": "Cmcm", "property": "random alloy", "of": {"alloy": "Ti1-xHfxSi2", "x": 0.5}, "method": {"name": "r²SCAN on a special quasirandom cell of 60 atoms, at 0 K and without the entropy of mixing", "program": "The DFT code, and icet 4.0 for the arrangement", "known_error": "We have no test on such alloys, and in our tests on eight alloys of two metals, the mixing energy missed the measured or fitted one by 17 meV per atom on average, and by 48 in Cu–Au."}, "notes": ["Neither end member was found to have moments, and the cell was calculated without spin.", "The distances are means over each shared site's 10 nearest atoms.", "The formation energy is relative to hcp Hf, ω-Ti (lower in r²SCAN than its usual form) and diamond Si."], "structure": {"cell": {"a": 3.596, "b": 14.105, "c": 3.607}, "sites": [[{"Ti": 0.5, "Hf": 0.5}, "4c", 0, 0.1049, 0.25], ["Si", "4c", 0, 0.4445, 0.25], ["Si", "4c", 0, 0.75, 0.25]], "relaxed_in": "r²SCAN", "starting_structure": "one between the relaxed TiSi2 and HfSi2, both begun in the structure of TiSi2, which is a calculated one from the Materials Project"}, "values": {"mixing_energy_meV_per_atom": 18.1, "interaction_parameter_eV_per_shared_site": 0.217, "formation_energy_eV_per_atom": -0.536, "density_g_per_cm3": 6.15, "volume_Å3_per_atom": 15.25, "volume_above_vegards_law_percent": 0.6, "mean_nearest_neighbour_distances_Å": {"Ti–Si": 2.7, "Hf–Si": 2.75}}, "ground_state": {"method": "r²SCAN", "program": "dft", "energy_above_hull_meV_per_atom": 23}, "notes_on_the_results": {"notes": ["Among measured and predicted phases the hull is of TiSi2 (Cmcm), HfSi (Pnma) and Si, and lies 5 meV per atom below the end members in this structure, from which the mixing energy is taken.", "The mixing energy takes the end members on the cell's own k-points, and would be 17.8 meV per atom with them on their usual meshes. In our tests on small cells of metals, the k-points left errors of up to 4 meV per atom in the mixing energy.", "The structure is the supercell's average, in TiSi2's symmetry, and the atoms lie up to 0.09 Å from its sites. A learned potential took the relaxation's first steps, and DFT finished it.", "Another structure of this formula, one from OQMD in space group Amm2, lies 12 meV per atom below the crystal. That structure has a formation energy of −0.548 eV per atom and 15.2 Å³ per atom, and is listed with 6 atoms in its primitive cell. On its own mesh of k-points, that structure's gap is zero in r²SCAN.", "The TiSi₂ on the hull lies 23 meV per atom below its usual form, which is in space group Fddd (COD 1532210)."]}, "run_times": {"this_property": ["r²SCAN single point, 5 runs (6 atoms): from 7 s (384 k-points, light settings) to 11 s (384 k-points, spin-polarised, light settings) on 4 vCPUs (Intel Xeon), summing to 44 s.", "r²SCAN single point (6 atoms, 1,200 k-points): 9 s on 16 vCPUs (AMD EPYC).", "r²SCAN relaxation (6 atoms, 540 k-points, 6 steps): 12 s on 4 vCPUs (Intel Xeon 6975P-C).", "r²SCAN single point with band energies (6 atoms, 540 k-points, bands at 400 k-points): 5 s on 16 vCPUs (AMD EPYC).", "The learned potential PET-MAD, first guess at the structure, which DFT may not use (6 atoms): 15 s on 4 vCPUs (Intel Xeon).", "r²SCAN single point, 5 runs (6 atoms): from 7 s (320 k-points, light settings) to 14 s (896 k-points) on 4 vCPUs (AMD EPYC), summing to 52 s.", "r²SCAN single point, 2 runs: 17 s (6 atoms, 1,200 k-points) and 2.5 min (60 atoms, 120 k-points) on 16 vCPUs (AMD EPYC).", "r²SCAN relaxation (6 atoms, 384 k-points, 5 steps): 13 s on 4 vCPUs (AMD EPYC).", "r²SCAN relaxation, 2 runs (4 steps): 10 s (6 atoms, 896 k-points) and 2.4 min (60 atoms, 60 k-points) on 16 vCPUs (AMD EPYC).", "r²SCAN single point with band energies (6 atoms, 448 k-points, bands at 369 k-points): 9 s on 16 vCPUs (AMD EPYC).", "The learned potential PET-MAD, relaxations of the shaken end members, with the choice of their supercell (60 atoms): 29 s on 4 vCPUs (AMD EPYC).", "icet and the learned potential PET-MAD, search for a special quasirandom structure, and its relaxation to start DFT from (60 atoms): 46 s on 4 vCPUs (Intel Xeon).", "Together these used 1.7 vCPU-hours.", "Its runs, timed or not, include those on its pure end members."]}}